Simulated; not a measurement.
{"formula": "BaCuSn3", "space_group": "I4mm", "property": "relaxed structure and formation energy", "method": {"name": "r²SCAN", "program": "dft", "known_error": "On alloys and other crystals with few anions or none in our tests, it missed measured formation enthalpies by 0.05 eV per atom and volumes by 1.5% on average. Its competing phases and elements may have used one too. Put on one zero, their energies agreed within 0.13 meV per atom in nine of ten, but about one magnetic run in fifty ended in another state."}, "notes": ["A learned potential took the relaxation's first steps, and DFT finished it. No distortion of lower symmetry was looked for, except any that an order of spins or orbitals brings, so the crystal may be unstable against one.", "The values with spin–orbit coupling rest on a further run, with no atom moved. All the others leave it out.", "The hull is built from a list of measured and predicted phases of these elements, in the same method. Most of those were relaxed by a learned potential and then loosely by DFT, which in a few left the potential's cell as it was.", "In our tests the cohesive energies of 22 transition metals missed by 0.4 eV per atom on average, and a compound carries its elements' errors in proportion.", "The states at the Fermi level are averaged over about 0.1 eV.", "A label such as Sn1 counts that element's sites, in the structure's order.", "The formation energy is relative to bcc Ba, fcc Cu and grey Sn.", "Our list of phases has no other structure of this formula, so none was compared.", "r²SCAN puts grey tin, the reference for Sn, about 0.1 eV per atom too far below white tin, the metal (against the real difference in Mehl et al., arXiv:2010.07168). So a metal's formation energy can be about 0.1 eV too high for each Sn atom, as our fit to measured intermetallics also finds, with a wide scatter. That changes its energy above the hull only where elemental Sn is a competing phase."], "values": {"formation_energy_eV_per_atom": -0.422, "energy_above_hull_meV_per_atom": 0, "cohesive_energy_eV_per_atom": 3.56, "band_gap_eV": 0.0, "states_at_fermi_level_per_eV_per_atom": 0.25, "unenhanced_sommerfeld_coefficient_mJ_per_K2_per_mol_of_atoms": 0.59, "density_g_per_cm3": 6.87, "volume_Å3_per_atom": 26.91, "magnetic_order": "none", "formation_energy_with_spin_orbit_eV_per_atom": -0.422, "band_gap_with_spin_orbit_eV": 0.0, "states_at_fermi_level_with_spin_orbit_per_eV_per_atom": 0.25, "dimensions_of_bonding": 3, "is_polar": true, "nearest_neighbours_Å": {"Cu–Sn": 2.64, "Ba–Sn": 3.63}, "neighbours": {"Ba": "12 Sn (4 at 3.63, 4 at 3.69 and 4 at 3.71 Å) and 5 Cu (4 at 3.86 and 1 at 3.87 Å)", "Cu": "5 Sn (1 at 2.64 and 4 at 2.70 Å) and 5 Ba (4 at 3.86 and 1 at 3.87 Å)", "Sn1": "1 Cu at 2.64 Å, 4 Sn at 3.04 Å and 4 Ba at 3.63 Å", "Sn2": "2 Cu at 2.70 Å (132° apart), 2 Sn at 3.04 Å and 4 Ba (2 at 3.69 and 2 at 3.71 Å) [4 more Sn at 3.50 Å]"}, "lowest_mixture_of_other_formulas": [{"formula": "BaSn2", "space_group": "P-3m1", "share_of_atoms": 0.533, "formation_energy_eV_per_atom": -0.696, "structure_is_from": "the Materials Project"}, {"formula": "BaCu9Sn4", "space_group": "I4/mcm", "share_of_atoms": 0.311, "formation_energy_eV_per_atom": -0.153, "structure_is_from": "the Materials Project"}, {"formula": "Sn", "share_of_atoms": 0.156}], "energy_above_that_mixture_meV_per_atom": -3}, "structure": {"cell": {"a": 4.943, "c": 11.015}, "sites": [["Ba", "2a", 0, 0, 0], ["Cu", "2a", 0, 0, 0.3511], ["Sn", "2a", 0, 0, 0.5904], ["Sn", "4b", 0, 0.5, 0.2518]], "relaxed_in": "r²SCAN", "before_relaxation": {"source": "a calculated one from the Open Quantum Materials Database", "space_group": "I4mm", "cell": {"a": 4.986, "c": 11.058}, "sites": [["Ba", "2a", 0, 0, 0], ["Cu", "2a", 0, 0, 0.3498], ["Sn", "2a", 0, 0, 0.5891], ["Sn", "4b", 0, 0.5, 0.2512]]}}, "notes_on_the_results": {"notes": ["The relaxed crystal is itself among the listed phases, one built by analogy with a form of BaAuSn₃.", "No moments survive from a start with parallel spins."]}, "run_times": {"relaxation_and_ground_state": ["The learned potential PET-MAD, first guess at the structure, which DFT may not use (5 atoms): 15 s on 4 vCPUs (AMD EPYC).", "r²SCAN single point, 4 runs (5 atoms): from 10 s (245 k-points, light settings) to 21 s (600 k-points) on 4 vCPUs (AMD EPYC), summing to 60 s.", "r²SCAN relaxation (5 atoms, 288 k-points, 5 steps): 19 s on 4 vCPUs (AMD EPYC).", "r²SCAN single point with band energies (5 atoms, 400 k-points, bands at 153 k-points): 34 s on 4 vCPUs (AMD EPYC).", "r²SCAN single point with density of states (5 atoms, 147 k-points, 1,176-point k-mesh for the density of states): 22 s on 4 vCPUs (AMD EPYC).", "r²SCAN+SOC single point with density of states (5 atoms, 147 k-points, 1,176-point k-mesh for the density of states): 21 s on 16 vCPUs (AMD EPYC).", "Together these used 16 vCPU-minutes."]}}